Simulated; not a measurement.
{"material": "amorphous Ba₀.₆Hf₀.₄O₁.₄ on GaN", "family": "amorphous insulators on GaN and silicon carbide", "design": {"channel": "GaN", "host": "Ba", "guest": "Hf", "share": 0.4, "nitrogen": 0}, "what": "one periodic stack of amorphous Ba₀.₆Hf₀.₄O₁.₄ and GaN(0001), with two interfaces", "formula": "Ba24Ga120Hf16H18N120O65", "method": "Quenched from the melt with the learned potential PET-MAD, and partly relaxed in r²SCAN with the channel's inner planes held. The barriers use this stack's line-up, HSE06 edges for the channel, and dielectric-dependent PBE0 edges for the vibrating glass. The channel is two mirrored halves, whose backs are capped with hydrogen and face each other across a gap.", "check_against_measurements": {"summary": "Barriers for holes were compared with 18 photoemission values from three groups, mostly of simple oxides on GaN. A change of insulator within one group's values was 0.63 eV off, against 1.03 eV for predicting no change, but among the metal oxides alone it was hardly better than predicting no change. Barriers for electrons failed the same check (1.6 eV off, no better than no change), and oxynitrides, the interface's own dipole and the other properties are unchecked.", "properties": {"barrier for holes": {"bar": "missed, with an error in a change of 0.63 eV, where 0.5 was allowed and predicting no change gives 1.03", "least_change_taken_as_resolved": "0.65 eV"}}, "failed": {"barrier for electrons": "an error in a change of 1.63 eV, against a bar of 0.50 and 1.60 for predicting no change"}}, "known_limit": "Against 12 measured cases on GaN and SiC, ten of this method's conduction edges were within about 0.8 eV, as often high as low. MgO's was about 3 eV too low, and that of an oxide of Al and Ti 1.5 eV too high. So a change in the barrier for electrons between insulators was no better than predicting none.", "caveats": ["By our own rule, a cell is partly crystallised if its cations' strongest Bragg peak is over half a perfect crystal's. Glassy ones have 0.15 to 0.4 of it, and some lie between.", "The hybrid's gaps of these glasses can miss those of real films by about 2 eV either way. Silica's is 9.9 eV against a measured 8.9 (Afanas'ev and Stesmans, 2000), and MgO's barriers on GaN are 2.3 eV for holes and 0.1 for electrons, against a measured 1.2 and 2.8 (Supardan and colleagues, 2019)."], "quench_ps": 13.8, "partly_crystallised": false, "strongest_bragg_peak_of_the_cations": 0.333, "barriers_ev": {"electrons": 1.5, "holes": 0.581}, "r2scan_gap_at_one_k_point_ev": 2.092, "largest_force_left_ev_angstrom": 0.072, "structure_from_learned_potential": {"lattice_angstrom": [[9.567, 5.524, 0.0], [-9.567, 5.524, 0.0], [0.0, 0.0, 48.991]], "sites_fractional": [["Ga", 0.9975, 0.5013, 0.5743], ["Ga", 0.1653, 0.8353, 0.5741], ["Ga", 0.0097, 0.0233, 0.5734], ["Ga", 0.1517, 0.3107, 0.5722], ["Ga", 0.3321, 0.6626, 0.5745], ["Ga", 0.3412, 0.1681, 0.5733], ["Ga", 0.495, 0.4969, 0.5706], ["Ga", 0.6708, 0.835, 0.5736], ["Ga", 0.5032, 0.0028, 0.5641], ["Ga", 0.6698, 0.343, 0.5713], ["Ga", 0.8376, 0.672, 0.5733], ["Ga", 0.8299, 0.171, 0.5756], ["N", 0.1676, 0.6673, 0.5611], ["N", 0.3335, 0.9982, 0.5595], ["N", 0.1801, 0.1668, 0.5572], ["N", 0.3219, 0.4915, 0.5605], ["N", 0.5012, 0.8322, 0.5603], ["N", 0.5008, 0.3347, 0.5583], ["N", 0.666, 0.6672, 0.5601], ["N", 0.8324, 0.0048, 0.561], ["N", 0.6672, 0.1725, 0.5585], ["N", 0.8383, 0.5065, 0.5586], ["N", 0.0041, 0.8473, 0.5608], ["N", 0.9963, 0.3337, 0.5606], ["Ga", 0.1663, 0.6663, 0.5207], ["Ga", 0.3306, 0.9998, 0.519], ["Ga", 0.1683, 0.1665, 0.5186], ["Ga", 0.3309, 0.4982, 0.5201], ["Ga", 0.5, 0.8306, 0.5192], ["Ga", 0.4996, 0.3329, 0.5192], ["Ga", 0.6675, 0.6667, 0.52], ["Ga", 0.8335, 0.001, 0.5205], ["Ga", 0.6696, 0.1698, 0.5186], ["Ga", 0.8348, 0.5015, 0.5195], ["Ga", 0.0007, 0.8358, 0.5206], ["Ga", 0.9994, 0.334, 0.5204], ["N", 0.0, 0.5, 0.5066], ["N", 0.1667, 0.8333, 0.5066], ["N", 0.0, 0.0, 0.5066], ["N", 0.1667, 0.3333, 0.5066], ["N", 0.3333, 0.6667, 0.5066], ["N", 0.3333, 0.1667, 0.5066], ["N", 0.5, 0.5, 0.5066], ["N", 0.6667, 0.8333, 0.5066], ["N", 0.5, 0.0, 0.5066], ["N", 0.6667, 0.3333, 0.5066], ["N", 0.8333, 0.6667, 0.5066], ["N", 0.8333, 0.1667, 0.5066], ["Ga", 0.0, 0.5, 0.4667], ["Ga", 0.1667, 0.8333, 0.4667], ["Ga", 0.0, 0.0, 0.4667], ["Ga", 0.1667, 0.3333, 0.4667], ["Ga", 0.3333, 0.6667, 0.4667], ["Ga", 0.3333, 0.1667, 0.4667], ["Ga", 0.5, 0.5, 0.4667], ["Ga", 0.6667, 0.8333, 0.4667], ["Ga", 0.5, 0.0, 0.4667], ["Ga", 0.6667, 0.3333, 0.4667], ["Ga", 0.8333, 0.6667, 0.4667], ["Ga", 0.8333, 0.1667, 0.4667], ["N", 0.1667, 0.6667, 0.4536], ["N", 0.3333, 1.0, 0.4536], ["N", 0.1667, 0.1667, 0.4536], ["N", 0.3333, 0.5, 0.4536], ["N", 0.5, 0.8333, 0.4536], ["N", 0.5, 0.3333, 0.4536], ["N", 0.6667, 0.6667, 0.4536], ["N", 0.8333, 1.0, 0.4536], ["N", 0.6667, 0.1667, 0.4536], ["N", 0.8333, 0.5, 0.4536], ["N", 0.0, 0.8333, 0.4536], ["N", 1.0, 0.3333, 0.4536], ["Ga", 0.1667, 0.6667, 0.4137], ["Ga", 0.3333, 1.0, 0.4137], ["Ga", 0.1667, 0.1667, 0.4137], ["Ga", 0.3333, 0.5, 0.4137], ["Ga", 0.5, 0.8333, 0.4137], ["Ga", 0.5, 0.3333, 0.4137], ["Ga", 0.6667, 0.6667, 0.4137], ["Ga", 0.8333, 1.0, 0.4137], ["Ga", 0.6667, 0.1667, 0.4137], ["Ga", 0.8333, 0.5, 0.4137], ["Ga", 0.0, 0.8333, 0.4137], ["Ga", 1.0, 0.3333, 0.4137], ["N", 0.0, 0.5, 0.4006], ["N", 0.1667, 0.8333, 0.4006], ["N", 0.0, 0.0, 0.4006], ["N", 0.1667, 0.3333, 0.4006], ["N", 0.3333, 0.6667, 0.4006], ["N", 0.3333, 0.1667, 0.4006], ["N", 0.5, 0.5, 0.4006], ["N", 0.6667, 0.8333, 0.4006], ["N", 0.5, 0.0, 0.4006], ["N", 0.6667, 0.3333, 0.4006], ["N", 0.8333, 0.6667, 0.4006], ["N", 0.8333, 0.1667, 0.4006], ["Ga", 0.0, 0.5, 0.3607], ["Ga", 0.1667, 0.8333, 0.3607], ["Ga", 0.0, 0.0, 0.3607], ["Ga", 0.1667, 0.3333, 0.3607], ["Ga", 0.3333, 0.6667, 0.3607], ["Ga", 0.3333, 0.1667, 0.3607], ["Ga", 0.5, 0.5, 0.3607], ["Ga", 0.6667, 0.8333, 0.3607], ["Ga", 0.5, 0.0, 0.3607], ["Ga", 0.6667, 0.3333, 0.3607], ["Ga", 0.8333, 0.6667, 0.3607], ["Ga", 0.8333, 0.1667, 0.3607], ["N", 0.1667, 0.6667, 0.3476], ["N", 0.3333, 1.0, 0.3476], ["N", 0.1667, 0.1667, 0.3476], ["N", 0.3333, 0.5, 0.3476], ["N", 0.5, 0.8333, 0.3476], ["N", 0.5, 0.3333, 0.3476], ["N", 0.6667, 0.6667, 0.3476], ["N", 0.8333, 1.0, 0.3476], ["N", 0.6667, 0.1667, 0.3476], ["N", 0.8333, 0.5, 0.3476], ["N", 0.0, 0.8333, 0.3476], ["N", 1.0, 0.3333, 0.3476], ["H", 0.3333, 1.0, 0.3268], ["H", 0.1667, 0.1667, 0.3268], ["H", 0.3333, 0.5, 0.3268], ["H", 0.5, 0.8333, 0.3268], ["H", 0.6667, 0.6667, 0.3268], ["H", 0.6667, 0.1667, 0.3268], ["H", 0.8333, 0.5, 0.3268], ["H", 0.0, 0.8333, 0.3268], ["H", 1.0, 0.3333, 0.3268], ["Ga", 0.0209, 0.4991, 0.0016], ["Ga", 0.1587, 0.8207, 0.0026], ["Ga", 0.0115, 0.0015, 0.9979], ["Ga", 0.167, 0.3483, 0.0027], ["Ga", 0.3198, 0.6484, 0.0043], ["Ga", 0.3395, 0.1759, 0.9972], ["Ga", 0.5031, 0.4985, 0.9987], ["Ga", 0.6706, 0.8349, 0.9986], ["Ga", 0.4865, 0.9897, 0.9979], ["Ga", 0.6719, 0.3355, 0.9979], ["Ga", 0.8361, 0.6645, 0.0068], ["Ga", 0.8417, 0.1611, 0.9971], ["N", 0.168, 0.6665, 0.017], ["N", 0.3252, 0.9995, 0.0122], ["N", 0.1718, 0.177, 0.011], ["N", 0.3433, 0.4974, 0.0157], ["N", 0.4932, 0.8248, 0.0116], ["N", 0.5064, 0.3342, 0.0125], ["N", 0.6687, 0.6653, 0.0126], ["N", 0.8408, 0.997, 0.0124], ["N", 0.6649, 0.1595, 0.0093], ["N", 0.8456, 0.4997, 0.0118], ["N", 0.9993, 0.8327, 0.0146], ["N", 0.993, 0.3257, 0.0152], ["Ga", 0.1665, 0.6668, 0.0555], ["Ga", 0.3332, 0.0011, 0.0523], ["Ga", 0.1678, 0.1678, 0.052], ["Ga", 0.335, 0.4992, 0.0546], ["Ga", 0.4997, 0.8333, 0.0524], ["Ga", 0.5003, 0.333, 0.0523], ["Ga", 0.6648, 0.6666, 0.0532], ["Ga", 0.8351, 0.0003, 0.0521], ["Ga", 0.6669, 0.1654, 0.0511], ["Ga", 0.8345, 0.4978, 0.0533], ["Ga", 0.001, 0.8353, 0.0542], ["Ga", 0.9983, 0.3314, 0.0541], ["N", 0.0, 0.5, 0.0661], ["N", 0.1667, 0.8333, 0.0661], ["N", 0.0, 0.0, 0.0661], ["N", 0.1667, 0.3333, 0.0661], ["N", 0.3333, 0.6667, 0.0661], ["N", 0.3333, 0.1667, 0.0661], ["N", 0.5, 0.5, 0.0661], ["N", 0.6667, 0.8333, 0.0661], ["N", 0.5, 0.0, 0.0661], ["N", 0.6667, 0.3333, 0.0661], ["N", 0.8333, 0.6667, 0.0661], ["N", 0.8333, 0.1667, 0.0661], ["Ga", 0.0, 0.5, 0.106], ["Ga", 0.1667, 0.8333, 0.106], ["Ga", 0.0, 0.0, 0.106], ["Ga", 0.1667, 0.3333, 0.106], ["Ga", 0.3333, 0.6667, 0.106], ["Ga", 0.3333, 0.1667, 0.106], ["Ga", 0.5, 0.5, 0.106], ["Ga", 0.6667, 0.8333, 0.106], ["Ga", 0.5, 0.0, 0.106], ["Ga", 0.6667, 0.3333, 0.106], ["Ga", 0.8333, 0.6667, 0.106], ["Ga", 0.8333, 0.1667, 0.106], ["N", 0.1667, 0.6667, 0.1191], ["N", 0.3333, 1.0, 0.1191], ["N", 0.1667, 0.1667, 0.1191], ["N", 0.3333, 0.5, 0.1191], ["N", 0.5, 0.8333, 0.1191], ["N", 0.5, 0.3333, 0.1191], ["N", 0.6667, 0.6667, 0.1191], ["N", 0.8333, 1.0, 0.1191], ["N", 0.6667, 0.1667, 0.1191], ["N", 0.8333, 0.5, 0.1191], ["N", 0.0, 0.8333, 0.1191], ["N", 1.0, 0.3333, 0.1191], ["Ga", 0.1667, 0.6667, 0.159], ["Ga", 0.3333, 1.0, 0.159], ["Ga", 0.1667, 0.1667, 0.159], ["Ga", 0.3333, 0.5, 0.159], ["Ga", 0.5, 0.8333, 0.159], ["Ga", 0.5, 0.3333, 0.159], ["Ga", 0.6667, 0.6667, 0.159], ["Ga", 0.8333, 1.0, 0.159], ["Ga", 0.6667, 0.1667, 0.159], ["Ga", 0.8333, 0.5, 0.159], ["Ga", 0.0, 0.8333, 0.159], ["Ga", 1.0, 0.3333, 0.159], ["N", 0.0, 0.5, 0.1721], ["N", 0.1667, 0.8333, 0.1721], ["N", 0.0, 0.0, 0.1721], ["N", 0.1667, 0.3333, 0.1721], ["N", 0.3333, 0.6667, 0.1721], ["N", 0.3333, 0.1667, 0.1721], ["N", 0.5, 0.5, 0.1721], ["N", 0.6667, 0.8333, 0.1721], ["N", 0.5, 0.0, 0.1721], ["N", 0.6667, 0.3333, 0.1721], ["N", 0.8333, 0.6667, 0.1721], ["N", 0.8333, 0.1667, 0.1721], ["Ga", 0.0, 0.5, 0.2121], ["Ga", 0.1667, 0.8333, 0.2121], ["Ga", 0.0, 0.0, 0.2121], ["Ga", 0.1667, 0.3333, 0.2121], ["Ga", 0.3333, 0.6667, 0.2121], ["Ga", 0.3333, 0.1667, 0.2121], ["Ga", 0.5, 0.5, 0.2121], ["Ga", 0.6667, 0.8333, 0.2121], ["Ga", 0.5, 0.0, 0.2121], ["Ga", 0.6667, 0.3333, 0.2121], ["Ga", 0.8333, 0.6667, 0.2121], ["Ga", 0.8333, 0.1667, 0.2121], ["N", 0.1667, 0.6667, 0.2251], ["N", 0.3333, 1.0, 0.2251], ["N", 0.1667, 0.1667, 0.2251], ["N", 0.3333, 0.5, 0.2251], ["N", 0.5, 0.8333, 0.2251], ["N", 0.5, 0.3333, 0.2251], ["N", 0.6667, 0.6667, 0.2251], ["N", 0.8333, 1.0, 0.2251], ["N", 0.6667, 0.1667, 0.2251], ["N", 0.8333, 0.5, 0.2251], ["N", 0.0, 0.8333, 0.2251], ["N", 1.0, 0.3333, 0.2251], ["H", 0.3333, 1.0, 0.2459], ["H", 0.1667, 0.1667, 0.2459], ["H", 0.3333, 0.5, 0.2459], ["H", 0.5, 0.8333, 0.2459], ["H", 0.6667, 0.6667, 0.2459], ["H", 0.6667, 0.1667, 0.2459], ["H", 0.8333, 0.5, 0.2459], ["H", 0.0, 0.8333, 0.2459], ["H", 1.0, 0.3333, 0.2459], ["O", 0.9827, 0.4932, 0.6126], ["Ba", 0.8528, 0.0392, 0.6434], ["Ba", 0.6376, 0.6817, 0.8804], ["O", 0.9802, 0.9899, 0.7571], ["Hf", 0.0594, 0.0537, 0.8555], ["O", 0.1207, 0.6327, 0.7274], ["O", 0.0286, 0.3125, 0.7639], ["O", 0.2939, 0.8413, 0.8237], ["O", 0.985, 0.0782, 0.701], ["Hf", 0.611, 0.4651, 0.9335], ["O", 0.7027, 0.4915, 0.7072], ["O", 0.4639, 0.4459, 0.9067], ["O", 0.3693, 0.1685, 0.6103], ["O", 0.2274, 0.9166, 0.9123], ["Hf", 0.7239, 0.3049, 0.8693], ["Ba", 0.2245, 0.3582, 0.9306], ["O", 0.5654, 0.8559, 0.8469], ["Ba", 0.4049, 0.9005, 0.6378], ["O", 0.1415, 0.1768, 0.8885], ["O", 0.3446, 0.3161, 0.6572], ["O", 0.7759, 0.1769, 0.6108], ["Ba", 0.1963, 0.2062, 0.7526], ["O", 0.7167, 0.7245, 0.7517], ["Ba", 0.3774, 0.342, 0.8246], ["Hf", 0.8647, 0.9084, 0.7238], ["O", 0.5858, 0.8741, 0.7893], ["O", 0.61, 0.8892, 0.9038], ["O", 0.8583, 0.5259, 0.6579], ["O", 0.5983, 0.2574, 0.6545], ["Ba", 0.8757, 0.0976, 0.7935], ["O", 0.936, 0.7773, 0.7137], ["Hf", 0.1673, 0.9046, 0.8115], ["O", 0.3902, 0.8799, 0.6991], ["O", 0.857, 0.9642, 0.8709], ["O", 0.476, 0.4854, 0.6083], ["Hf", 0.5624, 0.7563, 0.7562], ["Ba", 0.1717, 0.0646, 0.6711], ["O", 0.9012, 0.4896, 0.8654], ["O", 0.6552, 0.3448, 0.9055], ["O", 0.0795, 0.1923, 0.8287], ["O", 0.8921, 0.1799, 0.9614], ["Ba", 0.6713, 0.1525, 0.9368], ["Ba", 0.1692, 0.5606, 0.777], ["O", 0.3517, 0.1707, 0.9593], ["Ba", 0.438, 0.735, 0.9405], ["O", 0.8216, 0.2079, 0.893], ["Ba", 0.1982, 0.8978, 0.7379], ["Ba", 0.0758, 0.3869, 0.8635], ["O", 0.874, 0.6896, 0.609], ["O", 0.2756, 0.0548, 0.7842], ["O", 0.0525, 0.1723, 0.6016], ["Hf", 0.7076, 0.0237, 0.8714], ["Hf", 0.7974, 0.3396, 0.6358], ["O", 0.4226, 0.5967, 0.7804], ["Ba", 0.9641, 0.2997, 0.71], ["Ba", 0.834, 0.6066, 0.8267], ["O", 0.6912, 0.3805, 0.9617], ["Ba", 0.3828, 0.1753, 0.8898], ["O", 0.253, 0.0759, 0.8437], ["Ba", 0.3295, 0.8019, 0.8735], ["Ba", 0.5615, 0.1805, 0.7016], ["O", 0.1757, 0.5012, 0.9775], ["Ba", 0.1671, 0.4328, 0.6395], ["Hf", 0.7968, 0.6483, 0.6793], ["O", 0.7644, 0.6453, 0.9229], ["O", 0.1306, 0.7652, 0.9663], ["Hf", 0.4971, 0.3368, 0.6322], ["O", 0.6721, 0.3747, 0.6076], ["O", 0.1717, 0.6824, 0.6612], ["O", 0.3677, 0.6652, 0.6116], ["O", 0.4871, 0.501, 0.9618], ["O", 0.3236, 0.1479, 0.7142], ["Ba", 0.5246, 0.0727, 0.8172], ["O", 0.6684, 0.8299, 0.6121], ["O", 0.4322, 0.6891, 0.7233], ["Hf", 0.5345, 0.6596, 0.6314], ["O", 0.6162, 0.5623, 0.6548], ["O", 0.6027, 0.6173, 0.8282], ["O", 0.5485, 0.0816, 0.8737], ["O", 0.6699, 0.851, 0.9624], ["Hf", 0.4912, 0.7027, 0.8185], ["Hf", 0.2412, 0.9604, 0.9504], ["O", 0.1811, 0.831, 0.6113], ["O", 0.0674, 0.9822, 0.9632], ["O", 0.7201, 0.7913, 0.6895], ["O", 0.6018, 0.3318, 0.8418], ["O", 0.9983, 0.8624, 0.8357], ["O", 0.455, 0.7031, 0.6651], ["O", 0.0481, 0.7306, 0.7881], ["O", 0.6868, 0.9394, 0.7308], ["O", 0.9166, 0.2928, 0.6592], ["O", 0.4284, 0.9573, 0.9614], ["Ba", 0.4445, 0.4665, 0.6988], ["O", 0.7706, 0.1785, 0.8394], ["Hf", 0.248, 0.6608, 0.6969], ["Hf", 0.5739, 0.856, 0.6947], ["Ba", 0.8492, 0.5941, 0.7485], ["O", 0.6474, 0.0205, 0.6722], ["O", 0.3138, 0.5654, 0.836], ["Hf", 0.013, 0.6872, 0.634], ["Ba", 0.8734, 0.9626, 0.9302], ["Ba", 0.9941, 0.5986, 0.9208], ["O", 0.9714, 0.8054, 0.659], ["O", 0.2043, 0.4623, 0.6929], ["O", 0.1983, 0.5614, 0.9061]]}, "structure_after_r2scan": {"lattice_angstrom": [[9.567, 5.524, 0.0], [-9.567, 5.524, 0.0], [0.0, 0.0, 48.991]], "sites_fractional": [["Ga", 0.9958, 0.5007, 0.5744], ["Ga", 0.1637, 0.8342, 0.5742], ["Ga", 0.0082, 0.0218, 0.5734], ["Ga", 0.1507, 0.3104, 0.5724], ["Ga", 0.3307, 0.6622, 0.5744], ["Ga", 0.3397, 0.1678, 0.5733], ["Ga", 0.4938, 0.4962, 0.5708], ["Ga", 0.6694, 0.8343, 0.5737], ["Ga", 0.5029, 0.0031, 0.5647], ["Ga", 0.6681, 0.3424, 0.5715], ["Ga", 0.8361, 0.6711, 0.5734], ["Ga", 0.8295, 0.1705, 0.5757], ["N", 0.1661, 0.6665, 0.561], ["N", 0.3325, 0.9979, 0.5595], ["N", 0.1783, 0.1665, 0.5573], ["N", 0.3212, 0.4912, 0.5604], ["N", 0.5003, 0.832, 0.5602], ["N", 0.4995, 0.3344, 0.5583], ["N", 0.6645, 0.6666, 0.5601], ["N", 0.8312, 0.0039, 0.5609], ["N", 0.6668, 0.1726, 0.5586], ["N", 0.8369, 0.5057, 0.5587], ["N", 0.003, 0.8463, 0.5607], ["N", 0.9956, 0.3334, 0.5606], ["Ga", 0.166, 0.6661, 0.5208], ["Ga", 0.3305, 0.9998, 0.5193], ["Ga", 0.1682, 0.1666, 0.5188], ["Ga", 0.3305, 0.498, 0.5203], ["Ga", 0.5, 0.8308, 0.5194], ["Ga", 0.4996, 0.333, 0.5193], ["Ga", 0.6673, 0.6666, 0.5201], ["Ga", 0.8334, 0.0009, 0.5206], ["Ga", 0.6694, 0.1699, 0.5189], ["Ga", 0.8347, 0.5014, 0.5197], ["Ga", 0.0005, 0.8358, 0.5208], ["Ga", 0.9993, 0.334, 0.5205], ["N", 0.0, 0.5, 0.5066], ["N", 0.1667, 0.8333, 0.5066], ["N", 0.0, 0.0, 0.5066], ["N", 0.1667, 0.3333, 0.5066], ["N", 0.3333, 0.6667, 0.5066], ["N", 0.3333, 0.1667, 0.5066], ["N", 0.5, 0.5, 0.5066], ["N", 0.6667, 0.8333, 0.5066], ["N", 0.5, 0.0, 0.5066], ["N", 0.6667, 0.3333, 0.5066], ["N", 0.8333, 0.6667, 0.5066], ["N", 0.8333, 0.1667, 0.5066], ["Ga", 0.0, 0.5, 0.4667], ["Ga", 0.1667, 0.8333, 0.4667], ["Ga", 0.0, 0.0, 0.4667], ["Ga", 0.1667, 0.3333, 0.4667], ["Ga", 0.3333, 0.6667, 0.4667], ["Ga", 0.3333, 0.1667, 0.4667], ["Ga", 0.5, 0.5, 0.4667], ["Ga", 0.6667, 0.8333, 0.4667], ["Ga", 0.5, 0.0, 0.4667], ["Ga", 0.6667, 0.3333, 0.4667], ["Ga", 0.8333, 0.6667, 0.4667], ["Ga", 0.8333, 0.1667, 0.4667], ["N", 0.1667, 0.6667, 0.4536], ["N", 0.3333, 1.0, 0.4536], ["N", 0.1667, 0.1667, 0.4536], ["N", 0.3333, 0.5, 0.4536], ["N", 0.5, 0.8333, 0.4536], ["N", 0.5, 0.3333, 0.4536], ["N", 0.6667, 0.6667, 0.4536], ["N", 0.8333, 1.0, 0.4536], ["N", 0.6667, 0.1667, 0.4536], ["N", 0.8333, 0.5, 0.4536], ["N", 0.0, 0.8333, 0.4536], ["N", 1.0, 0.3333, 0.4536], ["Ga", 0.1667, 0.6667, 0.4137], ["Ga", 0.3333, 1.0, 0.4137], ["Ga", 0.1667, 0.1667, 0.4137], ["Ga", 0.3333, 0.5, 0.4137], ["Ga", 0.5, 0.8333, 0.4137], ["Ga", 0.5, 0.3333, 0.4137], ["Ga", 0.6667, 0.6667, 0.4137], ["Ga", 0.8333, 1.0, 0.4137], ["Ga", 0.6667, 0.1667, 0.4137], ["Ga", 0.8333, 0.5, 0.4137], ["Ga", 0.0, 0.8333, 0.4137], ["Ga", 1.0, 0.3333, 0.4137], ["N", 0.0, 0.5, 0.4006], ["N", 0.1667, 0.8333, 0.4006], ["N", 0.0, 0.0, 0.4006], ["N", 0.1667, 0.3333, 0.4006], ["N", 0.3333, 0.6667, 0.4006], ["N", 0.3333, 0.1667, 0.4006], ["N", 0.5, 0.5, 0.4006], ["N", 0.6667, 0.8333, 0.4006], ["N", 0.5, 0.0, 0.4006], ["N", 0.6667, 0.3333, 0.4006], ["N", 0.8333, 0.6667, 0.4006], ["N", 0.8333, 0.1667, 0.4006], ["Ga", 0.0, 0.5, 0.3607], ["Ga", 0.1667, 0.8333, 0.3607], ["Ga", 0.0, 0.0, 0.3607], ["Ga", 0.1667, 0.3333, 0.3607], ["Ga", 0.3333, 0.6667, 0.3607], ["Ga", 0.3333, 0.1667, 0.3607], ["Ga", 0.5, 0.5, 0.3607], ["Ga", 0.6667, 0.8333, 0.3607], ["Ga", 0.5, 0.0, 0.3607], ["Ga", 0.6667, 0.3333, 0.3607], ["Ga", 0.8333, 0.6667, 0.3607], ["Ga", 0.8333, 0.1667, 0.3607], ["N", 0.1667, 0.6667, 0.3476], ["N", 0.3333, 1.0, 0.3476], ["N", 0.1667, 0.1667, 0.3476], ["N", 0.3333, 0.5, 0.3476], ["N", 0.5, 0.8333, 0.3476], ["N", 0.5, 0.3333, 0.3476], ["N", 0.6667, 0.6667, 0.3476], ["N", 0.8333, 1.0, 0.3476], ["N", 0.6667, 0.1667, 0.3476], ["N", 0.8333, 0.5, 0.3476], ["N", 0.0, 0.8333, 0.3476], ["N", 1.0, 0.3333, 0.3476], ["H", 0.3333, 1.0, 0.3268], ["H", 0.1667, 0.1667, 0.3268], ["H", 0.3333, 0.5, 0.3268], ["H", 0.5, 0.8333, 0.3268], ["H", 0.6667, 0.6667, 0.3268], ["H", 0.6667, 0.1667, 0.3268], ["H", 0.8333, 0.5, 0.3268], ["H", 0.0, 0.8333, 0.3268], ["H", 1.0, 0.3333, 0.3268], ["Ga", 0.0195, 0.4992, 0.0011], ["Ga", 0.1573, 0.82, 0.0027], ["Ga", 0.0094, 0.0019, 0.9978], ["Ga", 0.1666, 0.3484, 0.0024], ["Ga", 0.3186, 0.6481, 0.0038], ["Ga", 0.3388, 0.1758, 0.9973], ["Ga", 0.5016, 0.4993, 0.9988], ["Ga", 0.6695, 0.8357, 0.9981], ["Ga", 0.4835, 0.9892, 0.9976], ["Ga", 0.6707, 0.3383, 0.9974], ["Ga", 0.8356, 0.6655, 0.006], ["Ga", 0.8393, 0.1631, 0.9967], ["N", 0.1669, 0.6659, 0.0169], ["N", 0.3237, 0.9992, 0.0124], ["N", 0.171, 0.1768, 0.011], ["N", 0.3417, 0.4976, 0.0158], ["N", 0.4922, 0.8253, 0.0115], ["N", 0.5053, 0.3351, 0.0125], ["N", 0.6683, 0.6663, 0.0126], ["N", 0.8396, 0.9987, 0.0121], ["N", 0.6624, 0.161, 0.0091], ["N", 0.8447, 0.5004, 0.0118], ["N", 0.9985, 0.8336, 0.0145], ["N", 0.9929, 0.3265, 0.0151], ["Ga", 0.1665, 0.6667, 0.0553], ["Ga", 0.333, 0.0011, 0.0523], ["Ga", 0.1677, 0.168, 0.0518], ["Ga", 0.3348, 0.4993, 0.0545], ["Ga", 0.4993, 0.8331, 0.0521], ["Ga", 0.5002, 0.3331, 0.0522], ["Ga", 0.665, 0.6669, 0.053], ["Ga", 0.835, 0.0006, 0.0518], ["Ga", 0.6664, 0.1655, 0.0508], ["Ga", 0.8346, 0.4981, 0.053], ["Ga", 0.0006, 0.8352, 0.054], ["Ga", 0.9982, 0.3315, 0.0539], ["N", 0.0, 0.5, 0.0661], ["N", 0.1667, 0.8333, 0.0661], ["N", 0.0, 0.0, 0.0661], ["N", 0.1667, 0.3333, 0.0661], ["N", 0.3333, 0.6667, 0.0661], ["N", 0.3333, 0.1667, 0.0661], ["N", 0.5, 0.5, 0.0661], ["N", 0.6667, 0.8333, 0.0661], ["N", 0.5, 0.0, 0.0661], ["N", 0.6667, 0.3333, 0.0661], ["N", 0.8333, 0.6667, 0.0661], ["N", 0.8333, 0.1667, 0.0661], ["Ga", 0.0, 0.5, 0.106], ["Ga", 0.1667, 0.8333, 0.106], ["Ga", 0.0, 0.0, 0.106], ["Ga", 0.1667, 0.3333, 0.106], ["Ga", 0.3333, 0.6667, 0.106], ["Ga", 0.3333, 0.1667, 0.106], ["Ga", 0.5, 0.5, 0.106], ["Ga", 0.6667, 0.8333, 0.106], ["Ga", 0.5, 0.0, 0.106], ["Ga", 0.6667, 0.3333, 0.106], ["Ga", 0.8333, 0.6667, 0.106], ["Ga", 0.8333, 0.1667, 0.106], ["N", 0.1667, 0.6667, 0.1191], ["N", 0.3333, 1.0, 0.1191], ["N", 0.1667, 0.1667, 0.1191], ["N", 0.3333, 0.5, 0.1191], ["N", 0.5, 0.8333, 0.1191], ["N", 0.5, 0.3333, 0.1191], ["N", 0.6667, 0.6667, 0.1191], ["N", 0.8333, 1.0, 0.1191], ["N", 0.6667, 0.1667, 0.1191], ["N", 0.8333, 0.5, 0.1191], ["N", 0.0, 0.8333, 0.1191], ["N", 1.0, 0.3333, 0.1191], ["Ga", 0.1667, 0.6667, 0.159], ["Ga", 0.3333, 1.0, 0.159], ["Ga", 0.1667, 0.1667, 0.159], ["Ga", 0.3333, 0.5, 0.159], ["Ga", 0.5, 0.8333, 0.159], ["Ga", 0.5, 0.3333, 0.159], ["Ga", 0.6667, 0.6667, 0.159], ["Ga", 0.8333, 1.0, 0.159], ["Ga", 0.6667, 0.1667, 0.159], ["Ga", 0.8333, 0.5, 0.159], ["Ga", 0.0, 0.8333, 0.159], ["Ga", 1.0, 0.3333, 0.159], ["N", 0.0, 0.5, 0.1721], ["N", 0.1667, 0.8333, 0.1721], ["N", 0.0, 0.0, 0.1721], ["N", 0.1667, 0.3333, 0.1721], ["N", 0.3333, 0.6667, 0.1721], ["N", 0.3333, 0.1667, 0.1721], ["N", 0.5, 0.5, 0.1721], ["N", 0.6667, 0.8333, 0.1721], ["N", 0.5, 0.0, 0.1721], ["N", 0.6667, 0.3333, 0.1721], ["N", 0.8333, 0.6667, 0.1721], ["N", 0.8333, 0.1667, 0.1721], ["Ga", 0.0, 0.5, 0.2121], ["Ga", 0.1667, 0.8333, 0.2121], ["Ga", 0.0, 0.0, 0.2121], ["Ga", 0.1667, 0.3333, 0.2121], ["Ga", 0.3333, 0.6667, 0.2121], ["Ga", 0.3333, 0.1667, 0.2121], ["Ga", 0.5, 0.5, 0.2121], ["Ga", 0.6667, 0.8333, 0.2121], ["Ga", 0.5, 0.0, 0.2121], ["Ga", 0.6667, 0.3333, 0.2121], ["Ga", 0.8333, 0.6667, 0.2121], ["Ga", 0.8333, 0.1667, 0.2121], ["N", 0.1667, 0.6667, 0.2251], ["N", 0.3333, 1.0, 0.2251], ["N", 0.1667, 0.1667, 0.2251], ["N", 0.3333, 0.5, 0.2251], ["N", 0.5, 0.8333, 0.2251], ["N", 0.5, 0.3333, 0.2251], ["N", 0.6667, 0.6667, 0.2251], ["N", 0.8333, 1.0, 0.2251], ["N", 0.6667, 0.1667, 0.2251], ["N", 0.8333, 0.5, 0.2251], ["N", 0.0, 0.8333, 0.2251], ["N", 1.0, 0.3333, 0.2251], ["H", 0.3333, 1.0, 0.2459], ["H", 0.1667, 0.1667, 0.2459], ["H", 0.3333, 0.5, 0.2459], ["H", 0.5, 0.8333, 0.2459], ["H", 0.6667, 0.6667, 0.2459], ["H", 0.6667, 0.1667, 0.2459], ["H", 0.8333, 0.5, 0.2459], ["H", 0.0, 0.8333, 0.2459], ["H", 1.0, 0.3333, 0.2459], ["O", 0.9787, 0.4914, 0.6126], ["Ba", 0.8489, 0.0389, 0.644], ["Ba", 0.633, 0.6919, 0.88], ["O", 0.9658, 0.9878, 0.758], ["Hf", 0.0441, 0.0575, 0.8554], ["O", 0.1115, 0.6329, 0.7285], ["O", 0.0054, 0.3104, 0.7647], ["O", 0.274, 0.8419, 0.8243], ["O", 0.9761, 0.0759, 0.7023], ["Hf", 0.6017, 0.4696, 0.933], ["O", 0.6954, 0.4884, 0.707], ["O", 0.4551, 0.4564, 0.9068], ["O", 0.3667, 0.1704, 0.6101], ["O", 0.2143, 0.9181, 0.9124], ["Hf", 0.7066, 0.3068, 0.8685], ["Ba", 0.2118, 0.3678, 0.9297], ["O", 0.5494, 0.857, 0.8467], ["Ba", 0.3972, 0.899, 0.6392], ["O", 0.1254, 0.1817, 0.8884], ["O", 0.3385, 0.3134, 0.6574], ["O", 0.7732, 0.1762, 0.6106], ["Ba", 0.1797, 0.2073, 0.7528], ["O", 0.7017, 0.7183, 0.7517], ["Ba", 0.3612, 0.348, 0.8247], ["Hf", 0.8523, 0.9046, 0.7247], ["O", 0.5631, 0.87, 0.7886], ["O", 0.5989, 0.8954, 0.9038], ["O", 0.851, 0.5239, 0.6576], ["O", 0.5918, 0.2533, 0.6546], ["Ba", 0.8556, 0.0919, 0.794], ["O", 0.9266, 0.776, 0.7144], ["Hf", 0.1488, 0.9064, 0.812], ["O", 0.3818, 0.8784, 0.6984], ["O", 0.842, 0.9696, 0.8708], ["O", 0.4727, 0.485, 0.6083], ["Hf", 0.5471, 0.7509, 0.7562], ["Ba", 0.1648, 0.0628, 0.6729], ["O", 0.8828, 0.4919, 0.8646], ["O", 0.6383, 0.3457, 0.9051], ["O", 0.0629, 0.1952, 0.8288], ["O", 0.8838, 0.1855, 0.9608], ["Ba", 0.6592, 0.157, 0.9364], ["Ba", 0.1505, 0.5575, 0.7802], ["O", 0.3492, 0.169, 0.9595], ["Ba", 0.4353, 0.7366, 0.9404], ["O", 0.8057, 0.212, 0.8925], ["Ba", 0.1861, 0.8972, 0.7393], ["Ba", 0.0559, 0.3868, 0.8629], ["O", 0.8704, 0.6887, 0.609], ["O", 0.2629, 0.0556, 0.7849], ["O", 0.048, 0.1699, 0.6015], ["Hf", 0.6914, 0.0269, 0.871], ["Hf", 0.7917, 0.3373, 0.636], ["O", 0.408, 0.5907, 0.7802], ["Ba", 0.9511, 0.2985, 0.7107], ["Ba", 0.8145, 0.6091, 0.8257], ["O", 0.6887, 0.3893, 0.9615], ["Ba", 0.3664, 0.1775, 0.8901], ["O", 0.2352, 0.0766, 0.8441], ["Ba", 0.3148, 0.8031, 0.8739], ["Ba", 0.5513, 0.1769, 0.7019], ["O", 0.1751, 0.5019, 0.9769], ["Ba", 0.1636, 0.4347, 0.6409], ["Hf", 0.7914, 0.6471, 0.6796], ["O", 0.7564, 0.6477, 0.9222], ["O", 0.1226, 0.765, 0.9663], ["Hf", 0.4931, 0.3368, 0.6326], ["O", 0.6678, 0.3741, 0.6077], ["O", 0.1641, 0.6774, 0.6616], ["O", 0.3654, 0.6652, 0.6113], ["O", 0.4825, 0.5048, 0.9621], ["O", 0.3163, 0.1507, 0.7156], ["Ba", 0.503, 0.0722, 0.8173], ["O", 0.6664, 0.8287, 0.612], ["O", 0.4219, 0.6865, 0.7227], ["Hf", 0.5306, 0.6591, 0.6313], ["O", 0.6109, 0.56, 0.6547], ["O", 0.5809, 0.6167, 0.8289], ["O", 0.5318, 0.0839, 0.8734], ["O", 0.6685, 0.8527, 0.962], ["Hf", 0.4722, 0.7037, 0.8182], ["Hf", 0.2318, 0.9599, 0.9504], ["O", 0.1761, 0.8274, 0.6112], ["O", 0.0601, 0.9845, 0.9626], ["O", 0.7129, 0.7892, 0.6893], ["O", 0.5863, 0.334, 0.8408], ["O", 0.977, 0.8657, 0.8353], ["O", 0.4486, 0.6994, 0.6649], ["O", 0.0334, 0.7334, 0.7882], ["O", 0.6753, 0.9358, 0.731], ["O", 0.9108, 0.2916, 0.6595], ["O", 0.4205, 0.9542, 0.9614], ["Ba", 0.4388, 0.4654, 0.6992], ["O", 0.7537, 0.1818, 0.839], ["Hf", 0.2386, 0.6589, 0.6983], ["Hf", 0.5656, 0.8525, 0.6945], ["Ba", 0.8395, 0.5889, 0.7486], ["O", 0.6394, 0.0154, 0.6716], ["O", 0.2899, 0.5655, 0.8337], ["Hf", 0.0083, 0.6849, 0.6343], ["Ba", 0.8693, 0.9749, 0.9293], ["Ba", 0.98, 0.5992, 0.9205], ["O", 0.9672, 0.8037, 0.6594], ["O", 0.1943, 0.4603, 0.6941], ["O", 0.1848, 0.5634, 0.9056]]}, "definitions": "The barrier for holes is the channel's valence edge less the insulator's, and that for electrons is the insulator's conduction edge less the channel's. By our own rule, the glass's valence edge passes over one filled level for every 20 anions, which in oxides usually puts it 0.2 to 0.7 eV under the highest, and with nitrogen can put it further. Its conduction edge passes over up to as many empty levels that are spread over fewer than ten atoms.", "run_times": ["r²SCAN and HSE06 on the channel's crystal (4 atoms): 11 s on 16 vCPUs (Intel Xeon).", "melt, quench and vibrations of the glass with PET-MAD, 6 runs (96 atoms): 1,616 to 1,726 s each on 4 vCPUs (AMD EPYC).", "r²SCAN relaxation of the glass in the DFT code, 6 runs (96 atoms): 256 to 1,363 s each on 16 vCPUs (AMD EPYC, Intel Xeon).", "levels of the glass in the DFT code, once with HSE06 and twice with dielectric-dependent PBE0, 6 runs (96 atoms): 517 to 951 s each on 16 vCPUs (AMD EPYC).", "melt and quench of the insulator on the channel with PET-MAD, 10 runs (273 atoms): 573 to 1,420 s each on 16 vCPUs (AMD EPYC, Intel Xeon).", "r²SCAN relaxation of the stack in the DFT code, 10 runs (363 atoms): 571 to 1,676 s each on 16 vCPUs (AMD EPYC, Intel Xeon)."]}